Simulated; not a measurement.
{"formula": "La3BiS6", "space_group": "Cmc2_1", "property": "phonon spectrum", "method": {"name": "harmonic phonons by finite displacements in r²SCAN+rVV10", "program": "Our DFT code for the forces and phonopy 4.13 for the interpolation, with our own scripts for the force constants and sums", "known_error": "In our tests of r²SCAN, 11 of 136 crystals with a measured structure had an imaginary mode, and in 7 crystals whose lowest mode was at 20i to 73i cm⁻¹, VASP's lay within 9 cm⁻¹ of it."}, "notes": ["The force constants are from frozen waves at 6 distinct wavevectors, on a superlattice that is at least 14 Å across.", "The LO–TO splitting is from Born charges and ε∞ found by perturbation theory in our DFT code with r²SCAN.", "The optical frequencies at Γ are without the shift of the longitudinal modes.", "The zone's boundary is listed only where a wave doubles the cell.", "The dispersion's lines are in the reciprocal axes of the conventional cell, and run from Γ up to the wave that doubles the primitive cell. A point with * is interpolated, which is least sure for the lowest branches, and can make a real mode imaginary. At ζ = 0 the longitudinal modes have their shift for that direction.", "A negative frequency is an imaginary one.", "Wavevectors q are in the reciprocal axes of the conventional cell. After ≡ comes the shortest equivalent one.", "The vibrations are calculated without spin–orbit coupling, which can shift them with such heavy atoms.", "The remaining notes are on the crystal's structure and ground state.", "Without spin–orbit coupling, the gap in r²SCAN+rVV10 of a compound of Pb, Bi or Po can be far wider than the real one, as it is in PbTe and Bi₂Te₃.", "With spin–orbit coupling a gap in r²SCAN+rVV10 is usually too narrow, so it needn't be nearer the real one than the gap without."], "caution": "Some of these results are doubtful; see the notes after them.", "structure": {"cell": {"a": 11.086, "b": 13.918, "c": 7.073}, "sites": [["La", "4a", 0, 0.0988, 0], ["La", "8b", 0.1869, 0.3978, 0.0855], ["Bi", "4a", 0, 0.3251, 0.6048], ["S", "4a", 0, 0.2694, 0.2336], ["S", "4a", 0, 0.4898, 0.8444], ["S", "8b", 0.1662, 0.2376, 0.798], ["S", "8b", 0.164, 0.0259, 0.2904]], "relaxed_in": "r²SCAN+rVV10", "starting_structure": "a guess, made by putting other elements into a known structure and scaling its cell"}, "values": {"has_imaginary_modes": true, "most_imaginary_frequency_cm-1": -25, "most_imaginary_at": "q = (1, 0, 0) ≡ (0, 1, 0)", "highest_frequency_cm-1": 328, "optical_frequencies_at_gamma_cm-1": [-23, 48, 62, 66, 67, 70, 76, 77, 81, 82, 84, 86, 90, 96, 99, 100, 120, 126, 135, 141, 146, 155, 155, 160, 162, 166, 170, 172, 173, 177, 180, 183, 187, 193, 194, 196, 204, 205, 206, 212, 212, 215, 219, 221, 223, 231, 242, 255, 260, 262, 266, 282, 282, 285, 291, 306, 308], "highest_longitudinal_frequency_at_gamma_cm-1": 327, "frequencies_at_zone_boundary_cm-1": {"q = (1, 0, 0) ≡ (0, 1, 0)": [-25, 34, 46, 47, 49, 52, 55, 61, 69, 72, 78, 83, 86, 88, 97, 101, 110, 114, 117, 119, 119, 125, 126, 136, 141, 141, 147, 161, 168, 171, 176, 178, 181, 184, 184, 185, 193, 194, 195, 203, 205, 206, 211, 214, 215, 218, 226, 243, 245, 249, 255, 258, 264, 267, 282, 291, 292, 297, 301, 328], "q = (0, 0, 1/2)": [20, 20, 46, 46, 51, 51, 61, 61, 68, 68, 71, 71, 87, 87, 93, 93, 106, 106, 113, 113, 126, 126, 140, 140, 150, 150, 159, 159, 169, 169, 176, 176, 181, 181, 192, 192, 199, 199, 205, 205, 214, 214, 215, 215, 222, 222, 225, 225, 248, 248, 250, 250, 268, 268, 278, 278, 301, 301, 306, 306], "q = (1, 0, 1/2)": [22, 22, 57, 57, 66, 66, 68, 68, 72, 72, 76, 76, 84, 84, 87, 87, 106, 106, 117, 117, 118, 118, 131, 131, 144, 144, 160, 160, 173, 173, 176, 176, 191, 191, 193, 193, 194, 194, 206, 206, 211, 211, 218, 218, 220, 220, 225, 225, 247, 247, 250, 250, 262, 262, 283, 283, 292, 292, 311, 311], "q = (1/2, 1/2, 0)": [25, 26, 39, 41, 45, 51, 67, 68, 71, 72, 81, 81, 85, 86, 89, 91, 93, 98, 110, 120, 122, 134, 140, 142, 147, 151, 152, 163, 173, 173, 175, 176, 177, 179, 187, 190, 193, 196, 199, 199, 206, 209, 214, 214, 216, 218, 230, 239, 240, 246, 255, 258, 264, 266, 286, 287, 289, 296, 309, 322], "q = (1/2, 1/2, 1/2)": [25, 25, 53, 53, 60, 60, 65, 65, 68, 68, 74, 74, 82, 82, 98, 98, 107, 107, 110, 110, 122, 122, 135, 135, 152, 152, 158, 158, 171, 171, 178, 178, 186, 186, 195, 195, 198, 198, 203, 203, 210, 210, 214, 214, 223, 223, 226, 226, 249, 249, 253, 253, 260, 260, 285, 285, 294, 294, 308, 308]}, "dispersion_cm-1": {"(ζ, 0, 0)": {"ζ = 0": [-23, 0, 0, 0, 48, 62, 66, 68, 70, 76, 77, 81, 82, 83, 86, 91, 96, 99, 100, 120, 126, 135, 141, 146, 155, 158, 160, 162, 166, 170, 172, 177, 177, 180, 186, 193, 194, 196, 196, 204, 205, 210, 212, 215, 219, 221, 223, 231, 238, 255, 256, 260, 262, 266, 282, 285, 291, 306, 308, 315], "ζ = 1/2*": [22, 25, 29, 34, 58, 59, 64, 69, 70, 74, 76, 78, 79, 85, 90, 93, 102, 103, 112, 113, 122, 129, 141, 145, 146, 150, 152, 162, 173, 174, 177, 177, 178, 183, 184, 186, 190, 195, 197, 203, 204, 210, 210, 215, 217, 218, 231, 239, 241, 247, 255, 256, 263, 265, 285, 286, 292, 304, 305, 321], "ζ = 1": [-25, 34, 46, 47, 49, 52, 55, 61, 69, 72, 78, 83, 86, 88, 97, 101, 110, 114, 117, 119, 119, 125, 126, 136, 141, 141, 147, 161, 168, 171, 176, 178, 181, 184, 184, 185, 193, 194, 195, 203, 205, 206, 211, 214, 215, 218, 226, 243, 245, 249, 255, 258, 264, 267, 282, 291, 292, 297, 301, 328]}, "(0, ζ, 0)": {"ζ = 0": [-23, 0, 0, 0, 48, 62, 66, 67, 70, 76, 77, 81, 82, 83, 86, 90, 97, 99, 100, 122, 126, 135, 141, 146, 155, 156, 160, 162, 166, 170, 172, 173, 177, 183, 186, 187, 194, 196, 204, 205, 205, 206, 212, 215, 219, 221, 223, 229, 242, 255, 260, 262, 263, 271, 282, 282, 285, 294, 306, 327], "ζ = 1/2*": [-25, 23, 26, 47, 49, 58, 59, 62, 69, 75, 77, 80, 82, 83, 91, 96, 101, 110, 110, 119, 122, 132, 135, 145, 147, 148, 152, 160, 167, 170, 174, 177, 177, 184, 185, 185, 194, 197, 201, 201, 205, 210, 212, 213, 217, 218, 225, 236, 243, 253, 258, 259, 264, 268, 283, 289, 289, 294, 304, 328], "ζ = 3/4*": [-25, 31, 37, 47, 52, 54, 60, 61, 69, 71, 78, 79, 85, 86, 95, 101, 106, 114, 115, 116, 120, 128, 128, 141, 142, 143, 148, 161, 168, 170, 176, 177, 178, 184, 185, 185, 193, 195, 197, 203, 205, 208, 211, 213, 215, 218, 226, 241, 243, 251, 256, 258, 264, 267, 283, 291, 292, 295, 303, 328], "ζ = 1": [-25, 34, 46, 47, 49, 52, 55, 61, 69, 72, 78, 83, 86, 88, 97, 101, 110, 114, 117, 119, 119, 125, 126, 136, 141, 141, 147, 161, 168, 171, 176, 178, 181, 184, 184, 185, 193, 194, 195, 203, 205, 206, 211, 214, 215, 218, 226, 243, 245, 249, 255, 258, 264, 267, 282, 291, 292, 297, 301, 328]}, "(0, 0, ζ)": {"ζ = 0": [-23, 0, 0, 0, 48, 62, 66, 67, 70, 77, 78, 81, 82, 84, 86, 90, 96, 99, 100, 120, 126, 135, 142, 155, 155, 160, 162, 165, 166, 170, 173, 173, 180, 180, 183, 187, 193, 196, 202, 204, 206, 209, 212, 212, 215, 221, 223, 231, 242, 254, 260, 262, 266, 271, 282, 285, 291, 298, 308, 318], "ζ = 1/4*": [-14, 20, 25, 44, 52, 59, 60, 66, 66, 72, 74, 79, 82, 85, 88, 89, 93, 97, 116, 124, 126, 132, 140, 145, 155, 157, 160, 164, 164, 174, 174, 175, 177, 184, 186, 187, 195, 200, 201, 204, 206, 209, 211, 216, 217, 222, 224, 232, 243, 253, 254, 259, 266, 271, 280, 282, 295, 298, 309, 313], "ζ = 1/2": [20, 20, 46, 46, 51, 51, 61, 61, 68, 68, 71, 71, 87, 87, 93, 93, 106, 106, 113, 113, 126, 126, 140, 140, 150, 150, 159, 159, 169, 169, 176, 176, 181, 181, 192, 192, 199, 199, 205, 205, 214, 214, 215, 215, 222, 222, 225, 225, 248, 248, 250, 250, 268, 268, 278, 278, 301, 301, 306, 306]}}, "density_of_states": {"bin_width_cm-1": 20, "percent_of_modes": [1, 3, 5, 10, 8, 6, 5, 7, 8, 10, 12, 4, 7, 3, 6, 3, 0], "percent_imaginary": 0.5}, "mean_frequency_cm-1": null, "zero_point_energy_meV_per_atom": null, "vibrational_entropy_J_per_K_mol_atoms": null, "isochoric_heat_capacity_J_per_K_mol_atoms": null}, "ground_state": {"method": "r²SCAN+rVV10", "program": "our DFT code", "energy_above_hull_meV_per_atom": 52, "magnetic_order": "none"}, "notes_on_the_results": {"notes": ["There are imaginary modes at 2 of the 6 wavevectors that were calculated. The lowest calculated mode is 25i cm⁻¹ at the zone-boundary point q = (1, 0, 0) ≡ (0, 1, 0). It has 68% of its kinetic energy on Bi and 25% on S. So the crystal would distort at 0 K, unless zero-point motion prevents it. Heat can make such a structure stable, which harmonic phonons can't show.", "The sums over the modes don't count as values, since they need every mode to be real. With every imaginary mode, which is 0.5% of all, taken as a real one of the same size, the sums over the zone give a mean frequency of 165 cm⁻¹, a zero-point energy of 30.6 meV per atom, and at 298 K an entropy of 35.5 and a heat capacity of 23.4 J/(K·mol of atoms). The lowest gap in the spectrum runs from 271 to 278 cm⁻¹."]}, "run_times": {"this_property": ["Our DFT code, r²SCAN+rVV10 single point, 146 runs: from 22 s (20 atoms, 64 k-points) to 5.6 min (40 atoms, 32 k-points) on 16 vCPUs (Intel Xeon), summing to 3.5 h.", "Our DFT code, r²SCAN DFPT permittivity and Born charges with their ground state (20 atoms, 32 k-points, further k-points of its own for the field's response): 26 s on 16 vCPUs (Intel Xeon).", "phonopy, phonon spectrum and thermal properties from given force constants (20 atoms): 5 s on 4 vCPUs (AMD EPYC).", "phonopy, phonon density of states from given force constants (20 atoms): 2 s on 4 vCPUs (AMD EPYC).", "phonopy, phonon dispersion from given force constants (20 atoms): 2 s on 4 vCPUs (AMD EPYC).", "Together these used 56 vCPU-hours."]}}